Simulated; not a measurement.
{"formula": "Ba2DyCu3O7", "space_group": "Pmmm", "property": "altermagnetism and spin splitting", "method": {"name": "r²SCAN", "program": "our DFT code", "known_error": "Its classing of a given order agreed with a second analysis for all 137 antiferromagnets in our tests, so it is as sure as the calculated order and structure."}, "notes": ["These values belong to the calculated collinear order, which may well not be the real one, and another order would have others.", "The class leaves out the moments of the 4f electrons that are held in the core, and so holds only while those have no order of their own.", "The remaining notes are on the crystal's structure and ground state.", "Dy is calculated as trivalent, with its 4f electrons held in the core, so their moment and levels are left out. Its PAW file is pslibrary's, regenerated with an added f projector that was set by agreement with VASP.", "Without a U, r²SCAN can turn an insulating oxide or halide with moments into a metal.", "r²SCAN can give a metal moments that are too large, or that the real one lacks, and can choose the wrong order."], "structure": {"cell": {"a": 3.818, "b": 3.866, "c": 11.631}, "sites": [["Ba", "2q", 0, 0, 0.3178], ["Dy", "1a", 0, 0, 0], ["Cu", "1h", 0.5, 0.5, 0.5], ["Cu", "2t", 0.5, 0.5, 0.1449], ["O", "1d", 0.5, 0, 0.5], ["O", "2r", 0, 0.5, 0.1218], ["O", "2s", 0.5, 0, 0.1221], ["O", "2t", 0.5, 0.5, 0.341]], "relaxed_in": "r²SCAN", "starting_structure": "a calculated one from the Materials Project"}, "values": {"is_altermagnet_without_4f_moments": false, "largest_spin_moment_within_a_sphere_without_4f_moments_μB": 0.4}, "ground_state": {"method": "r²SCAN", "program": "our DFT code", "energy_above_hull_meV_per_atom": 9, "magnetic_order_without_4f_moments": "antiferromagnetic"}, "notes_on_the_results": {"notes": ["In the calculated order, spins are opposed in all of the Cu2–Cu2 pairs at 3.37 Å and in all at 3.82 Å. An element's sites are numbered as they come in the structure. The real crystal's pattern can be another.", "It isn't an altermagnet, since a translation takes one spin's atoms to the other's, which makes the two spins' bands the same at every k-point. None of the orders that were searched is one."]}}